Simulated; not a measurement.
{"formula": "La4Sc", "space_group": "I4/mmm", "property": "plasma frequency and Fermi velocity", "method": {"name": "r²SCAN", "program": "The DFT code and BoltzTraP2 26.3.1", "known_error": "In our tests on 28 metals, its plasma frequencies missed the measured ones by 13% in the median and were mostly too high, most of all in the magnets Fe and FeSn, at 1.7 and 2.6 times the measured."}, "notes": ["BoltzTraP2 interpolated the bands from 273 irreducible k-points. The sums over the Fermi surface are at 300 K, without spin–orbit coupling. The plasma frequency is Drude's, unscreened. All electrons are taken to have one mean free path λ, which isn't calculated. Correlations that make electrons heavier are left out.", "These are the figures of the magnetic order that is given, and can change much with that order.", "The remaining notes are on the crystal's structure and ground state.", "r²SCAN can give a metal moments that are too large, or that the real one lacks, and can choose the wrong order."], "values": {"plasma_frequency_eV": 3.36, "rms_fermi_velocity_1e5_m_per_s": 3.65, "resistivity_times_mean_free_path_1e-16_ohm_m2": 16.9, "lowest_plasma_frequency_eV": 2.35, "highest_plasma_frequency_eV": 3.77, "resistivity_times_mean_free_path_along_best_axis_1e-16_ohm_m2": 13.7, "resistivity_times_mean_free_path_along_worst_axis_1e-16_ohm_m2": 32.3, "spin_polarisation_of_current_percent": 15}, "structure": {"cell": {"a": 3.713, "c": 25.755}, "sites": [["La", "4e", 0, 0, 0.1971], ["La", "4e", 0, 0, 0.4063], ["Sc", "2a", 0, 0, 0]], "relaxed_in": "r²SCAN", "starting_structure": "a calculated one from the Alexandria database"}, "ground_state": {"method": "r²SCAN", "program": "dft", "energy_above_hull_meV_per_atom": 23, "magnetic_order": "ferromagnetic"}, "notes_on_the_results": {"notes": ["The plasma frequency is 3.77 eV in the ab plane and 2.35 along c, with a root mean square of 3.36.", "The resistivity times λ is 13.7 × 10⁻¹⁶ Ω m² in the ab plane and 32.3 along c, with a harmonic mean of 16.9.", "The mean plasma frequency is 2.54 eV for the majority spin and 2.20 eV for the minority spin, which add in squares. In these sums the two spins have 0.70 and 0.45 states per eV and atom, with root-mean-square velocities of 3.54 and 3.81 × 10⁵ m/s. With one relaxation time, the current's spin polarisation is 15%, in favour of the majority spin."]}, "run_times": {"this_property": ["r²SCAN single point with band energies (5 atoms, 484 k-points, bands at 51 k-points, spin-polarised): 54 s on 4 vCPUs (AMD EPYC).", "r²SCAN single point with band energies, 4 runs (5 atoms, 484 k-points, spin-polarised): from 23 s (bands at 132 k-points) to 40 s (bands at 320 k-points) on 16 vCPUs (AMD EPYC), summing to 2.2 min.", "BoltzTraP2, band interpolation and Boltzmann transport, 3 runs (5 atoms, 13 bands): from 5 s (132 irreducible k-points) to 7 s (273 irreducible k-points) on 4 vCPUs (AMD EPYC), summing to 18 s.", "Together these used 40 vCPU-minutes."]}}